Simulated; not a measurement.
{"formula": "Ca8Mg2Ni", "space_group": "C2/m", "property": "Bader charges", "method": {"name": "r²SCAN, with Bader's analysis of the density", "program": "our DFT code", "known_error": "In our tests on over 100 crystals, our DFT code's and VASP's mean charges of an element differed by 0.01 e in the median, and by about 0.3 e at most, in perchlorates, where our DFT code's match a calculation with all the electrons."}, "notes": ["Sites are numbered by element in the order of the structure's list, and are given only where an element's atoms differ by 0.05 e or more.", "A Bader charge is not an oxidation state: in a salt it's usually smaller, and in an alloy it also counts how the atoms share the space.", "Our own script averages the atoms' charges, and gives any maximum of the density on a bond between two like atoms of a non-metal or metalloid to those atoms.", "Electrons between the atoms, as in an electride, count as an atom's unless the density has a maximum there."], "caution": "The crystal's structure or ground state is in some doubt; see the notes after the results.", "values": {"mean_charges_e": {"Ca": 1.08, "Mg": -2.59, "Ni": -3.47}, "charges_of_unlike_sites_e": {"Ca1": 1.05, "Ca2": 1.08, "Ca3": 1.1, "Ca4": 1.09}, "mean_basin_volumes_Å3": {"Ca": 21.1, "Mg": 70.9, "Ni": 63.0}}, "structure": {"cell": {"a": 19.047, "b": 5.814, "c": 7.21, "beta": 110.61}, "sites": [["Ca", "4i", 0.0918, 0, 0.4034], ["Ca", "4i", 0.1367, 0, 0.9436], ["Ca", "4i", 0.2943, 0, 0.7258], ["Ca", "4i", 0.4867, 0, 0.2178], ["Mg", "4i", 0.3188, 0, 0.282], ["Ni", "2a", 0, 0, 0]], "relaxed_in": "r²SCAN", "starting_structure": "a calculated one from the Alexandria database"}, "ground_state": {"method": "r²SCAN", "program": "our DFT code", "energy_above_hull_meV_per_atom": 69, "magnetic_order": "ferrimagnetic", "kind_of_order_is_decided_in_this_method": false}, "notes_on_the_results": {"notes": ["The remaining notes are on the crystal's structure and ground state.", "The magnetic order is undecided, since the lowest states are too close to rank with confidence. DFT often gives a metal weak moments that the real one lacks, so this one's may not be real."]}, "run_times": {"this_property": ["Our DFT code, r²SCAN single point with Bader charges (11 atoms, 243 k-points, spin-polarised): 2.1 min on 16 vCPUs (AMD EPYC)."]}}